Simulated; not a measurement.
{"formula": "Na2SnF6", "space_group": "P4_2/mnm", "property": "electronic permittivity and Born charges", "method": {"name": "HSE06 perturbation theory, with the ions held, on the structure from r²SCAN", "program": "dft", "known_error": "In our tests of HSE06 on 19 crystals without moments, the electronic permittivity was typically 2% from the measured one, and at worst 35% too low."}, "notes": ["The indices and the reflectance, at normal incidence, hold well below the gap and above the vibrations, and the polarisability is by Clausius and Mossotti's relation. A single permittivity is a mean over directions, and the single index and the reflectance follow from the mean electronic permittivity. The principal indices are listed lowest first, and the birefringence is their spread.", "Tensors have x along a and y in the plane of a and b, and a Born tensor is that of the atom at its site's listed position, with a row for each direction of the field. An element's sites are numbered in the structure's order.", "The structure's stability wasn't tested in HSE06.", "The values leave out spin–orbit coupling.", "The remaining notes are on the crystal's structure and ground state.", "The gap of a halide in r²SCAN is typically 25 to 35% too narrow, by our tests."], "structure": {"cell": {"a": 5.043, "c": 10.069}, "sites": [["Na", "4e", 0, 0, 0.3363], ["Sn", "2a", 0, 0, 0], ["F", "4f", 0.2772, 0.2772, 0], ["F", "8j", 0.3135, 0.3135, 0.3549]], "relaxed_in": "r²SCAN", "starting_structure": "a calculated one from the Materials Project"}, "values": {"electronic_permittivity": 1.86, "refractive_index": 1.36, "principal_refractive_indices": [1.36, 1.36, 1.37], "birefringence": 0.01, "reflectance_below_the_gap": 0.024, "electronic_polarisability_Å3_per_formula_unit": 6.8, "electronic_permittivity_tensor": [[1.85, 0, 0], [0, 1.85, 0], [0, 0, 1.88]], "born_charges_e": [{"site": "Na", "mean": 1.09, "tensor": [[1.07, 0.03, 0], [0.03, 1.07, 0], [0, 0, 1.13]]}, {"site": "Sn", "mean": 3.53, "tensor": [[3.52, 0.07, 0], [0.07, 3.52, 0], [0, 0, 3.55]]}, {"site": "F1", "mean": -0.96, "tensor": [[-1.06, -0.34, 0], [-0.34, -1.06, 0], [0, 0, -0.74]]}, {"site": "F2", "mean": -0.95, "tensor": [[-0.88, -0.18, -0.2], [-0.18, -0.88, -0.2], [-0.18, -0.18, -1.08]]}]}, "ground_state": {"method": "r²SCAN", "program": "dft", "energy_above_hull_meV_per_atom": 0, "magnetic_order": "none"}, "run_times": {"this_property": ["HSE06 single point (18 atoms, 8 k-points): 10 s on 16 vCPUs (AMD EPYC).", "HSE06 DFPT permittivity and Born charges with their ground state (18 atoms, 8 k-points, further k-points of its own for the field's response): 31 s on 16 vCPUs (AMD EPYC).", "Together these used 11 vCPU-minutes."]}}